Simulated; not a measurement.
{"defect": "Mg in place of Ga", "passivant": "H", "place": "3.5 Å into the Al₀.₂₅Ga₀.₇₅N from interface 1, the Ga face, (0001), of Al₀.₂₅Ga₀.₇₅N under Al₂O₃", "stack": "Al₂O₃ on Al₀.₂₅Ga₀.₇₅N(0001)", "series": ["H beside an impurity on one Ga site of Al₀.₂₅Ga₀.₇₅N (at Ga119) in a stack of Al₂O₃ on Al₀.₂₅Ga₀.₇₅N(0001), by the impurity"], "model": "The clean cell has 285 atoms and is 11.5 × 11.5 Å in the plane. It repeats 13 Å of Al₀.₂₅Ga₀.₇₅N and 11 Å of amorphous Al₂O₃, with no vacuum. The cell is a periodic stack of 13 Å of Al₀.₂₅Ga₀.₇₅N(0001), at GaN's r²SCAN lattice in the plane, and 11 Å of amorphous Al₂O₃, of about 3.2 g/cm³. The alloy's Al atoms lie at random, while its band edges are those of an ordered crystal. The channel's two faces have 12 N–Al, 10 Ga–O, 4 Al–O, 3 N–H and 1 Ga–H bonds. The film has just enough oxygen to close every shell. The learned potentials NEP89 and PET-MAD melted the film and cooled it over about 110 ps, with restraints that kept the faces' chosen bonds, the layers and a small dipole, and hindered its crystallising. It was chosen from several such quenches for a clean gap and a weak field in the channel, in r²SCAN, as Al₂O₃ on GaN(0001), whose elements were then changed. r²SCAN made and undid 24 defects in it, to let it settle, and relaxed its atoms and its period. A real interface has many local structures, and this is only one model. The disorder of so small a cell leaves a built-in field of about 0.6 V/nm in the film, in HSE06, which shifts its levels with depth. The Al₂O₃ has partly ordered, following the crystal, with its O in five planes, so it is no true glass, though its band edges are taken as the glass's.", "method": "Plane-wave PAW DFT in our DFT code, with waves that fade out about a cutoff of 510 eV and end at 561, the one k-point (¼, ¼, ¼) and 0.01 eV of Gaussian smearing. The meta-GGA r²SCAN and the screened hybrid HSE06 each relaxed all the atoms, at a fixed lattice. The learned potential PET-MAD, which knows no charge, relaxed 52 starts of the bare defect and 138 with the passivant, and proposed their forms. Rough neutral single points, and then the relaxed states' orbitals, suggested which charges could be stable with the Fermi level between about -0.3 and 4.0 eV on HSE06's scale below. No charge past ±4 was tried, nor past ±2 in a cell that differs from the clean one only by an O atom or an added H. r²SCAN relaxed the likeliest forms, and any that were built by rule, with the charge +1, 0 or −1 when bare and +1 or 0 with the passivant. In each charge that the bare defect or the passivated one held, it also relaxed any new form among the lowest two that another learned potential found from those forms and 32 or more distortions. For the bare and the passivated defect that search had two rounds, whose starts and forms are counted together, repeats included. The second had more and other distortions, and handed up to twice as many forms to r²SCAN. HSE06 relaxed the lowest of them, and further starts. Each charge's lowest state was then solved again with a free spin and a search for lower electronic states. A charge counts only if it stays at the defect, and its periodic images are removed by this study's own solution of Komsa and Pasquarello's model for layered dielectrics. The single points are only of the charges that HSE06 holds. So small a cell can't show a shallow level. A layer's band edges are calculated apart, in the same functional on a k-mesh, and lined up by the potential at its inner atoms. They are the bulk material's, and lack a thin layer's confinement, though a monolayer's are those of the lone sheet. A crystal's have r²SCAN's shift from spin–orbit coupling, which nothing else has, and a glass's lie in the tails of its bands. No energy has vibrations or temperature.", "known_errors": "Against 10 measured activation energies of H₂'s reaction with dangling bonds and of the H's loss, with zero-point terms, HSE06 was 0.35 eV off on average (16% of their size). That missed our marks, but beat predicting no change between like cases. The others' mean misses were: HISS 0.36 eV (17%), r²SCAN 0.39 eV (18%). At the Si and Ge of a channel, its barriers counted from H₂ in the gas were on average 0.33 eV too low (21%), and its energies to free an H atom 0.48 eV too high (18%). Some of the measured barriers count from H₂ dissolved in the oxide, which could move that first error by 0.1 eV (6%) either way. Those are all in Si, SiGe, SiC or SiO₂, and no other material's, passivant's or step's energy was checked. r²SCAN's anharmonic X–H stretches were on average 2.6% from 12 measured ones, some of them on free surfaces. That failed our check, as it did no better between like cases than predicting no change. Against 10 measured levels of dangling bonds at Si and SiC under SiO₂, HSE06 was 0.58 eV off on average (28% of the gap). That failed our check, as it did no better between like cases than predicting no change. On Si its +1/0 levels were on average 0.31 eV too low (28%), and its 0/−1 levels 0.13 eV too high (12%). On SiC those of a C adatom over a second-layer C, which may not be the measured centre, were 2.01 eV too high (62%). On the hollow site, which was tried afterwards, its +1/0 level was 0.43 eV too low (13%), and its 0/−1 level 0.92 eV too high (28%). Against 46 measured levels of main-group defects in bulk crystals, placed in the middle of such stacks' channels, HSE06 gave a value for 43, and was 0.13 eV off on average (7% of the gap). That missed our marks, but beat predicting no change between like cases. Against 24 measured levels of transition metals placed likewise, HSE06 was 0.18 eV off on average (13% of the gap). That passed our check. Against 9 measured levels in insulators, which are less surely assigned, HSE06 gave a value for 7, and was 0.54 eV off on average (8% of the insulator's calculated gap), mostly too low. That missed our marks, but beat predicting no change between like cases. Against 36 measured valence offsets at insulators, HSE06 was 0.73 eV off on average (36% of their size), mostly too low. That missed our marks, but beat predicting no change between like cases. HSE06's isotropic hyperfine couplings were a median of 22% from 9 measured ones. That missed our marks, but beat predicting no change between like cases. This stack's HSE06 barrier for holes from Al₀.₂₅Ga₀.₇₅N into amorphous Al₂O₃, at its (0001) face, is 0.77 eV (77%) under the median of 2 laboratories' measurements. This stack's HSE06 barrier for electrons from Al₀.₂₅Ga₀.₇₅N into amorphous Al₂O₃, at its (0001) face, is 0.64 eV (30%) under one laboratory's measurement. A 4×4 k-mesh moved r²SCAN's formation energies of seven defects by up to 0.03 eV (about 1%) in a stack on Si that is 12 Å wide, and a Si vacancy's by 0.18 eV (about 5%) in one of 11 Å. The search for forms had one round unless the method says two, and it can miss a lower one, above all in a glass. After one round, a harder search put some charge over 0.1 eV lower in r²SCAN in 18 of 70 random defects, by 0.55 eV on average (19% of those formation energies) and up to 1.3. After two, a third round did so in 8 of 50 others, by 0.47 eV on average (23% of those formation energies) and up to 1.0. A state with fewer than two unpaired electrons had our DFT code's light search for lower electronic states, and its standard one lowered none of 180 such states. In 139 defects, VASP's r²SCAN levels on the same structures differed by 0.02 eV on average (0.8% of the first layer's HSE06 gap). In 73 cases drawn at random, a wider search from another seed found a passivated form over 0.1 eV lower in r²SCAN for 21, by up to 3.44 eV (74% of its binding energy). In 69 cases, VASP's r²SCAN binding energy on the same structures differed by 0.03 eV on average (0.5%).", "notes": ["The lone interstitial: In HSE06's charge +1 it brings the new bonds Ga46–H286 and N61–H286. In HSE06's charge −1 it brings the new bonds Al47–H286, Ga48–H286 and Ga52–H286.", "Bare: In HSE06's charge +1 the stack's own anions have bonded to each other (N134–O165), which takes two holes. A level that makes such a bond may be the stack's own, and the search reaches it beside only some defects.", "With the passivant: Other charges were tried only in r²SCAN, which gave none that HSE06 took up. This cell can't show a shallow level.", "With the passivant: In charge 0 it lies 1.8 Å into the Al₀.₂₅Ga₀.₇₅N from interface 1, the Ga face, (0001), of Al₀.₂₅Ga₀.₇₅N under Al₂O₃."], "conventions": "Edges, levels and orbitals count from each functional's own valence edge of Al₀.₂₅Ga₀.₇₅N, where that layer comes nearest to the bare defect, though a lone interstitial inside that layer counts from the edge at its own place. A built-in field makes that edge vary with depth, which moves any energy that changes the charge. A binding energy is what it takes to remove the passivant, and a reaction energy is negative where passivation gives energy off. An energy at an edge or at mid-gap has the Fermi level there in Al₀.₂₅Ga₀.₇₅N, and each defect in its lowest held charge. Atoms keep their numbers in the clean stack, added ones follow those, and z runs across the layers. Each near atom is at its periodic image nearest the defect, so a bond may cross the cell's edge. An IAO charge is an atom's charge in our DFT code's intrinsic atomic orbitals.", "band_edges_eV": {"HSE06": {"Al₀.₂₅Ga₀.₇₅N": {"valence": 0.0, "conduction": 3.71}, "amorphous Al₂O₃": {"valence": -0.21, "conduction": 5.22}}, "HISS": {"Al₀.₂₅Ga₀.₇₅N": {"valence": 0.0, "conduction": 4.6}, "amorphous Al₂O₃": {"valence": -0.44, "conduction": 6.07}}, "TASK": {"Al₀.₂₅Ga₀.₇₅N": {"valence": 0.0, "conduction": 3.67}, "amorphous Al₂O₃": {"valence": -0.06, "conduction": 6.06}}, "r²SCAN": {"Al₀.₂₅Ga₀.₇₅N": {"valence": 0.0, "conduction": 2.89}, "amorphous Al₂O₃": {"valence": 0.04, "conduction": 4.41}}, "G₀W₀ from HSE06, in the bulk crystal, on HSE06's scale, with no like correction to the defect's levels": {"known_error": "G₀W₀'s edges aren't shown to be better than the hybrids'. It has no vertex terms or vibrations, its gap of Si is 1.41 eV, or 26% over the 1.12 measured at room temperature, and a start from r²SCAN made seven crystals' gaps 6 to 15% narrower.", "Al₀.₂₅Ga₀.₇₅N": {"valence": -0.83, "conduction": 3.65}}}, "binding_energy_eV": {"against a free H atom": {"with both in charge 0": {"HSE06": 3.9, "HISS": 3.98, "r²SCAN": 3.77}, "at the valence edge": {"HSE06": 3.65, "HISS": 3.43, "r²SCAN": 3.77}, "at mid-gap": {"HSE06": 2.6, "HISS": 2.64, "r²SCAN": 2.44}, "at the conduction edge": {"HSE06": 0.74, "HISS": 0.34, "r²SCAN": 1.0}}, "against interstitial H, as found at one place 5.0 Å into the Al₀.₂₅Ga₀.₇₅N": {"at the valence edge, where HSE06 gives that the charge +1": {"HSE06": 0.61, "r²SCAN": 1.25}, "at mid-gap, where HSE06 gives that the charge +1": {"HSE06": 1.41, "r²SCAN": 1.37}, "at the conduction edge, where HSE06 gives that the charge −1": {"HSE06": -0.22, "r²SCAN": 0.18}}}, "reaction_energy_at_mid-gap_eV": {"exchanging atoms with H₂ molecules": {"HSE06": -0.33, "HISS": -0.38, "r²SCAN": -0.11}}, "effect on the gap of Al₀.₂₅Ga₀.₇₅N": {"bare, it has a deep level in the gap; with the passivant, it is neutral across the gap": ["HSE06", "HISS", "r²SCAN"]}, "lowest_held_charges_as_the_Fermi_level_rises_through_that_gap": {"bare": {"HSE06": ["+1", "0", "−1"], "HISS": ["+1", "0", "−1"], "TASK": ["0", "−1"], "r²SCAN": ["0", "−1"]}, "passivated": {"HSE06": ["0"], "HISS": ["0"], "r²SCAN": ["0"]}}, "charge_transition_levels_eV": {"bare": {"+1/0": {"HSE06": 0.25, "HISS": 0.55, "TASK": -0.81}, "0/−1": {"HSE06": 0.55, "HISS": 0.96, "TASK": 0.07, "r²SCAN": 0.12}}, "passivated": "No deep level was found."}, "agreement_of_the_functionals": {"spread_of_the_binding_energy_at_mid-gap": "0.20 eV, or 8% of HSE06's binding energy", "all_give_the_reaction_with_the_elements_one_sign": true, "all_give_one_effect_on_the_gap": true}, "bare_at_mid-gap_in_HSE06": [{"charge": "−1", "net_spin_moment_mu_B": 0, "atoms": [{"atom": "Mg286", "bonds_angstrom": {"N104": 2.032, "N94": 2.032, "N134": 2.047, "N105": 2.057}, "bond_angles_degrees": [107.3, 107.6, 109.2, 110.7, 110.7, 111.2], "iao_charge": 1.63}], "new_bonds_angstrom": {"N94–Mg286": 2.03, "N104–Mg286": 2.03, "N105–Mg286": 2.06, "N134–Mg286": 2.05}, "largest_move_of_a_host_atom_angstrom": {"within 5 Å": 0.11, "beyond": 0.04}, "included_correction_for_periodic_images_eV": 0.1}], "passivated_in_HSE06": [{"charge": "0", "net_spin_moment_mu_B": 0, "atoms": [{"atom": "Mg286", "bonds_angstrom": {"N94": 2.021, "N104": 2.021, "N105": 2.041, "N134": 2.18}, "bond_angles_degrees": [107.1, 107.6, 109.3, 109.7, 110.9, 112.1], "iao_charge": 1.64}, {"atom": "H287", "bonds_angstrom": {"N134": 1.034}, "iao_charge": 0.32}], "new_bonds_angstrom": {"N94–Mg286": 2.02, "N104–Mg286": 2.02, "N105–Mg286": 2.04, "N134–Mg286": 2.18, "N134–H287": 1.03}, "largest_move_of_a_host_atom_angstrom": {"within 5 Å": 0.26, "beyond": 0.03}, "included_correction_for_periodic_images_eV": -0.01, "near_atoms_angstrom": {"N134": [0.07, -0.1, 0.58], "Mg286": [0.03, -0.03, -1.6], "H287": [-0.03, 0.03, 1.6], "Ga150": [-1.38, 1.37, 0.87], "Ga139": [1.95, 0.44, 1.02], "Ga149": [-0.49, -1.97, 1.05], "N94": [1.88, 0.49, -2.23], "N105": [-1.32, 1.32, -2.3], "N104": [-0.41, -1.9, -2.25], "O165": [-0.95, 1.11, 2.69], "O154": [1.73, 0.04, 2.93], "O164": [-1.0, -1.74, 2.88], "Ga116": [-2.17, -2.33, -1.68], "Al211": [-1.86, -0.21, 3.45], "Al275": [0.58, 1.36, 3.85], "Al90": [-1.29, 1.26, -4.17], "Ga79": [1.81, 0.49, -4.15], "Ga89": [-0.41, -1.82, -4.17], "N74": [0.02, 0.0, -4.77]}}], "hydrogen's_vibrations_in_r²SCAN": {"charge": "0", "stretches_with_only_that_bond's_atoms_moving_per_cm": [{"bond": "N134–H287", "length_angstrom": 1.034, "with_H": {"harmonic": 3139, "anharmonic_fundamental": 2914}, "with_D": {"harmonic": 2294, "anharmonic_fundamental": 2174}}], "harmonic_modes_of_its_H_with_all_other_atoms_held_per_cm": [1041, 1106, 3045], "their_zero_point_energy_eV": {"H": 0.322, "D": 0.228}}, "higher_forms_with_the_passivant": {"charge 0": {"r²SCAN": [{"eV_higher": 0.32, "net_spin_moment_mu_B": 0, "new_bonds_angstrom": {"N94–Mg286": 2.02, "N104–Mg286": 2.02, "N105–Mg286": 2.2, "N105–H287": 1.03, "N134–Mg286": 2.03}}, {"eV_higher": 0.47, "net_spin_moment_mu_B": 0, "new_bonds_angstrom": {"N94–Mg286": 2.02, "N104–Mg286": 1.96, "N105–H287": 1.03, "N134–Mg286": 1.96, "Mg286–H287": 1.85}}, {"eV_higher": 0.5, "net_spin_moment_mu_B": 0, "new_bonds_angstrom": {"N94–Mg286": 2.03, "N104–H287": 1.03, "N105–Mg286": 1.98, "N134–Mg286": 1.98, "Mg286–H287": 1.83}}, {"eV_higher": 0.93, "net_spin_moment_mu_B": 0, "new_bonds_angstrom": {"N91–H287": 1.02, "N94–Mg286": 2.05, "N104–Mg286": 2.03, "N105–Mg286": 2.06, "Ga110–H287": 1.89, "N134–Mg286": 2.04}, "broken_bonds_angstrom": {"N91–Ga110": 2.69}}]}}, "charges_tried_and_not_held_with_the_passivant": {"r²SCAN": {"+1": "a hole lay in the stack's own filled states, wholly or in part"}}, "run_times": ["r²SCAN relaxation in our DFT code, 27 runs (285 to 286 atoms): 55 to 366 s each on 16 vCPUs (AMD EPYC, Intel Xeon).", "search of the defect's forms with the learned potential PET-MAD, 6 runs (285 to 286 atoms): 192 to 1,064 s each on 16 vCPUs (AMD EPYC, Intel Xeon).", "r²SCAN single point with a search for lower states in our DFT code, 4 runs (285 to 286 atoms): 111 to 347 s each on 16 vCPUs (AMD EPYC, Intel Xeon).", "r²SCAN rough single points on the proposed forms in our DFT code, 18 runs (285 to 286 atoms): 80 to 245 s each on 16 vCPUs (AMD EPYC, AMD EPYC 9755, Intel Xeon, Intel Xeon 6975P-C, Intel Xeon Platinum 8488C).", "r²SCAN relaxation in our DFT code, 27 runs (285 to 286 atoms): 11 to 35 s each on one H100.", "relaxations with a learned potential, and not DFT, 11 runs (285 to 286 atoms): 5 to 17 s each on one shared H100.", "r²SCAN single point with a search for lower states in our DFT code, 4 runs (285 to 286 atoms): 13 to 20 s each on one H100.", "HSE06 relaxation in our DFT code, 5 runs (285 to 286 atoms): 204 to 664 s each on 16 vCPUs (AMD EPYC, Intel Xeon).", "HSE06 single point with a search for lower states in our DFT code (285 atoms): 36 s on one H200.", "HSE06 relaxation in our DFT code, 4 runs (285 to 286 atoms): 17 to 27 s each on one H100.", "HSE06 single point with a search for lower states in our DFT code, 5 runs (285 to 286 atoms): 36 to 55 s each on one H100.", "HISS single point with a search for lower states in our DFT code, 4 runs (285 to 286 atoms): 57 to 92 s each on one H100.", "HISS single point with a search for lower states in our DFT code (285 atoms): 59 s on one H200.", "TASK single point with a search for lower states in our DFT code, 3 runs (285 atoms): 13 to 18 s each on one H100.", "TASK single point with a search for lower states in our DFT code (285 atoms): 141 s on 16 vCPUs (AMD EPYC).", "r²SCAN displacements of hydrogen in our DFT code (286 atoms): 779 s on 16 vCPUs (AMD EPYC 9755).", "HSE06 relaxation in our DFT code, 2 runs (286 atoms): 295 to 306 s each on 32 vCPUs (AMD EPYC).", "HSE06 single point with a search for lower states in our DFT code, 2 runs (286 atoms): 2,241 to 2,743 s each on 32 vCPUs (Intel Xeon)."]}